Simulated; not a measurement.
{"formula": "Cs3SmF6", "space_group": "C2/m", "property": "refractive index and optical absorption", "method": {"name": "r²SCAN by independent particles, moved to HSE06's gap, without excitons, local fields, phonons or spin–orbit coupling", "program": "our DFT code", "known_error": "We have no test with 4f electrons held in the core, and in our tests on 54 other crystals with direct gaps over 1.2 eV, it missed the refractive index measured below the gap by 3% on average."}, "notes": ["The 4f electrons of Sm are held in the core, so every transition from or to them is missing, and the real crystal can absorb light below these onsets.", "The onsets rest on HSE06's gap, which is too narrow in such halides, and leave out excitons, which lower a real edge and so take back part of that error. In our tests on five, that gap lay from 1.5 eV under the measured edge of absorption to 0.3 above it.", "The remaining notes are on the crystal's structure and ground state.", "Sm is calculated as trivalent, with its 4f electrons held in the core, so their moment and levels are left out. Its PAW file is pslibrary's, regenerated with an added f projector that was set by agreement with VASP.", "Sm's empty 4f level may really lie below the conduction band, and narrow the gap.", "The gap in r²SCAN is usually too narrow, unless a real 4f level lies inside it."], "structure": {"cell": {"a": 11.932, "b": 6.926, "c": 7.148, "beta": 123.76}, "sites": [["Cs", "2a", 0, 0, 0], ["Cs", "4i", 0.2447, 0, 0.73], ["Sm", "2d", 0, 0.5, 0.5], ["F", "4i", 0.2916, 0, 0.1836], ["F", "8j", 0.0653, 0.2735, 0.3551]], "relaxed_in": "r²SCAN", "starting_structure": "a calculated one from the Open Quantum Materials Database"}, "values": {"refractive_index_at_long_wavelengths": 1.47, "electronic_permittivity": 2.17, "refractive_index_at_589_nm": 1.48, "birefringence_at_long_wavelengths": 0.002, "birefringence_at_589_nm": 0.002, "abbe_number": 81, "onset_of_direct_absorption_at_1_per_μm_eV": 8.26, "onset_above_band_gap_eV": 0.26, "onset_of_direct_absorption_at_10_per_μm_eV": 9.58, "direct_absorption_at_589_nm_per_μm": 0, "efficiency_of_an_ideal_solar_cell_0.5_μm_thick_by_direct_absorption_percent": 0.0}, "ground_state": {"method": "r²SCAN", "program": "our DFT code", "energy_above_hull_meV_per_atom": 17, "magnetic_order_without_4f_moments": "none"}, "notes_on_the_results": {"notes": ["Every transition is moved up by 1.19 eV, which makes the least direct gap 8.02 eV, as in HSE06. That is also its band gap, to within 0.02 eV.", "The transition across r²SCAN's least direct gap, at Γ, is weak: its Kane energy 2|p|²/m is 0.37 eV, as a mean over polarisations. The first transition at that point whose mean Kane energy is 1 eV or more lies 0.30 eV higher.", "Some polarisation reaches 1 per μm at 8.16 eV, and at 8.29 eV all of them do, a spread of 0.13 eV. The first polarisation lies at 54° from a and the last along b, 90° apart.", "Up to 15 eV, the mean ε₂, smoothed by 0.1 eV, has peaks of 3.2 at 10.5 eV and 4.1 at 14.8 eV."]}, "run_times": {"this_property": ["Our DFT code, HSE06 single point with band energies (10 atoms, 3×3×3 k-mesh, bands at 6 k-points): 70 s on 16 vCPUs (Intel Xeon).", "Our DFT code, r²SCAN single point with independent-particle optics (10 atoms, 4×4×4 k-mesh, 98 bands, k·p interpolation between the k-points): 50 s on 4 vCPUs (Intel Xeon).", "Our DFT code, r²SCAN single point with independent-particle optics (10 atoms, 4×4×4 k-mesh, 1 k-point for the optics, 37 empty bands): 17 s on 4 vCPUs (Intel Xeon).", "Together these used 23 vCPU-minutes."]}}